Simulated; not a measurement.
{"formula": "ScCoRuSn", "space_group": "F-43m", "property": "plasma frequency and Fermi velocity", "method": {"name": "r²SCAN", "program": "The DFT code and BoltzTraP2 26.3.1", "known_error": "In our tests on 28 metals, its plasma frequencies missed the measured ones by 13% in the median and were mostly too high, most of all in the magnets Fe and FeSn, at 1.7 and 2.6 times the measured."}, "notes": ["BoltzTraP2 interpolated the bands from 1248 irreducible k-points. The sums over the Fermi surface are at 300 K, without spin–orbit coupling. The plasma frequency is Drude's, unscreened. All electrons are taken to have one mean free path λ, which isn't calculated. Correlations that make electrons heavier are left out.", "These are the figures of the magnetic order that is given, and can change much with that order.", "The remaining notes are on the crystal's structure and ground state.", "r²SCAN puts the magnetic metals Cr, Fe and Co too low in energy beside many of their compounds, so one that has been made can seem unstable, most of all where that element is among its competing phases.", "r²SCAN can give a metal moments that are too large, or that the real one lacks, and can choose the wrong order."], "caution": "Some of these results are doubtful; see the notes after them.", "values": {"plasma_frequency_eV": 1.31, "rms_fermi_velocity_1e5_m_per_s": 2.4, "resistivity_times_mean_free_path_1e-16_ohm_m2": 100}, "structure": {"cell": {"a": 6.293}, "sites": [["Sc", "4a", 0, 0, 0], ["Co", "4c", 0.25, 0.25, 0.25], ["Ru", "4d", 0.75, 0.75, 0.75], ["Sn", "4b", 0.5, 0.5, 0.5]], "relaxed_in": "r²SCAN", "starting_structure": "a calculated one from the Open Quantum Materials Database"}, "ground_state": {"method": "r²SCAN", "program": "dft", "energy_above_hull_meV_per_atom": 63, "magnetic_order": "antiferromagnetic"}, "notes_on_the_results": {"notes": ["On their own k-mesh, these sums have 0.18 states per eV and atom at the Fermi level.", "In this method it has few carriers, whose number rests on a slight overlap of the bands, so these figures are only rough.", "The remaining notes are on the crystal's structure and ground state.", "A further run with spin–orbit coupling ended with markedly other moments than the ground state's, which may or may not be the coupling's doing."]}, "run_times": {"this_property": ["r²SCAN single point with band energies, 8 runs (8 atoms, 1,728 k-points, spin-polarised): from 26 s (bands at 88 k-points) to 63 s (bands at 624 k-points) on 16 vCPUs (AMD EPYC), summing to 6.1 min.", "BoltzTraP2, band interpolation and Boltzmann transport, 4 runs (8 atoms, 10 bands): from 6 s (88 irreducible k-points) to 12 s (1,248 irreducible k-points) on 4 vCPUs (Intel Xeon), summing to 30 s.", "Together these used 1.7 vCPU-hours."]}}